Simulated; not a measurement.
{"formula": "Y3Fe7Ga2", "space_group": "R-3m", "property": "relaxed structure and formation energy", "method": {"name": "r²SCAN", "program": "dft", "known_error": "On magnetic metals in our tests, it missed measured formation enthalpies by 0.08 eV per atom and volumes by 2% on average. Its competing phases and elements may have used any of our builds. Put on one zero, their energies agreed within 0.13 meV per atom in nine of ten, but about one magnetic run in fifty ended in another state."}, "notes": ["The hull is built from a list of measured and predicted phases of these elements, in the same method. Most of those were relaxed by a learned potential and then loosely by DFT, which in a few left the potential's cell as it was.", "In our tests the cohesive energies of 22 transition metals missed by 0.4 eV per atom on average, and a compound carries its elements' errors in proportion.", "The states at the Fermi level are averaged over about 0.1 eV.", "A label such as Y1 counts that element's sites, in the structure's order.", "The formation energy is relative to hcp Y (ferromagnetic in r²SCAN, unlike the real metal; the moments lower that metal by about 40 meV per Y atom), ferromagnetic bcc Fe and α-Ga.", "Our list of phases has no other structure of this formula, so none was compared.", "r²SCAN puts the magnetic metals Cr, Fe and Co too low in energy beside many of their compounds, so one that has been made can seem unstable, most of all where that element is among its competing phases. In our tests, the formation energies of CoSb, Co₂P, Zr₂Co, HfCo₂, FeGe, FeSi and Cr₃Si lay about 0.1 to 0.2 eV per atom above measured ones, but those of Pt's alloys with Cr or Fe (CrPt₃, FePt, FePt₃ and Fe₃Pt) lay about as far below.", "r²SCAN can give a metal moments that are too large, or that the real one lacks, and can choose the wrong order."], "structure": {"cell": {"a": 5.232, "c": 24.616}, "sites": [["Y", "3a", 0, 0, 0], ["Y", "6c", 0, 0, 0.1411], ["Fe", "3b", 0, 0, 0.5], ["Fe", "18h", 0.1695, 0.8305, 0.2505], ["Ga", "6c", 0, 0, 0.3318]], "relaxed_in": "r²SCAN", "before_relaxation": {"source": "a guess, made by putting other elements into a known structure and scaling its cell", "space_group": "R-3m", "cell": {"a": 5.361, "c": 22.766}, "sites": [["Y", "3a", 0, 0, 0], ["Y", "6c", 0, 0, 0.143], ["Fe", "3b", 0, 0, 0.5], ["Fe", "18h", 0.1665, 0.8335, 0.2621], ["Ga", "6c", 0, 0, 0.3331]]}}, "values": {"formation_energy_eV_per_atom": -0.152, "energy_above_hull_meV_per_atom": 121, "cohesive_energy_eV_per_atom": 4.38, "band_gap_eV": 0.0, "states_at_fermi_level_per_eV_per_atom": 0.59, "unenhanced_sommerfeld_coefficient_mJ_per_K2_per_mol_of_atoms": 1.38, "density_g_per_cm3": 6.8, "volume_Å3_per_atom": 16.21, "magnetic_order": "ferromagnetic", "kind_of_order_is_decided_in_this_method": true, "net_moment_μB_per_formula_unit": 13.64, "dimensions_of_bonding": 3, "is_polar": false, "nearest_neighbours_Å": {"Fe–Ga": 2.52, "Fe–Fe": 2.54, "Y–Fe": 2.98, "Y–Ga": 3.02}, "neighbours": {"Y1": "6 Ga at 3.02 Å, 12 Fe at 3.32 Å and 2 Y at 3.47 Å", "Y2": "12 Fe (6 at 2.98, 3 at 3.09 and 3 at 3.10 Å) and 4 Y (3 at 3.27 and 1 at 3.47 Å)", "Fe1": "6 Fe at 2.54 Å and 6 Y at 3.09 Å [icosahedron]", "Fe2": "2 Ga at 2.52 and 2.55 Å, 5 Fe (1 at 2.54, 2 at 2.57 and 2 at 2.66 Å) and 5 Y (2 at 2.98, 1 at 3.10 and 2 at 3.32 Å) [icosahedron]", "Ga": "6 Fe (3 at 2.52 and 3 at 2.55 Å), 3 Y at 3.02 Å and 3 Ga at 3.02 Å"}, "lowest_mixture_of_other_formulas": [{"formula": "Fe", "share_of_atoms": 0.583}, {"formula": "Y3Ga2", "space_group": "I4/mcm", "share_of_atoms": 0.417, "formation_energy_eV_per_atom": -0.653, "structure_is_from": "the Materials Project"}], "energy_above_that_mixture_meV_per_atom": 121}, "notes_on_the_results": {"notes": ["DFT reaches this structure both by itself and after a learned potential has taken the relaxation's first steps. No distortion of lower symmetry was looked for, except any that an order of spins or orbitals brings, so the crystal may be unstable against one."]}, "run_times": {"relaxation_and_ground_state": ["The learned potential PET-OMat, first guess at the structure, which DFT may not use (12 atoms): 8 s on 4 vCPUs (Intel Xeon).", "r²SCAN single point, 4 runs (12 atoms, spin-polarised): from 16 s (49 k-points) to 37 s (256 k-points, light settings) on 4 vCPUs (AMD EPYC), summing to 1.7 min.", "r²SCAN relaxation, 9 runs (spin-polarised): from 8 s (12 atoms, 108 k-points, 2 steps) to 6.1 min (48 atoms, 60 k-points, 11 steps) on 16 vCPUs (AMD EPYC), summing to 10 min.", "r²SCAN single point, 5 runs (12 atoms, 256 k-points, light settings): from 10 s to 27 s (spin-polarised) on 4 vCPUs (AMD EPYC), summing to 96 s.", "r²SCAN single point, 17 runs (spin-polarised): from 11 s (12 atoms, 512 k-points) to 2.6 min (48 atoms, 120 k-points) on 16 vCPUs, summing to 11 min.", "r²SCAN single point with band energies (12 atoms, 512 k-points, bands at 150 k-points, spin-polarised): 18 s on 16 vCPUs (AMD EPYC).", "Together these used 6.0 vCPU-hours."]}}